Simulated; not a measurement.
{"film": "amorphous InGaZnO₄ (cooled at 270 K/ps)", "defect": "one H in an oxygen vacancy", "method": "Plane-wave PAW DFT in VASP 6.6.1, with the potentials In_d, Ga_d_GW, Zn, O and H, at 450 eV, in a periodic amorphous cell of about 72 metal atoms, made self-consistent at the one k-point (¼, ¼, ¼). Each run begins with a rough one in PBEsol, which in a charged cell gives a BRMIX warning, as it starts from neutral atoms. Every run is a single point at a structure that r²SCAN relaxed in our DFT code, in a cell that a learned potential had quenched. A defect's structure is a minimum from a search about one site. It needn't be the lowest there, nor its charge the stable one. The cell has one defect for about 100 O, and a uniform background cancels any charge. Its O are matched to the perfect film's by the least movement, which also names any vacant site, and a distance from the defect is from the nearest of that site and its H. r²SCAN and LAK are meta-GGAs, and HSE06 is a screened hybrid. A shift is a core electron's binding energy, as XPS sees it, less its element's mean in the perfect cell. An initial-state shift has no hole, and is that of the depth of r²SCAN's 1s level, for the metals too. A shift with the hole comes from the cost in total energy of taking an electron from one atom's O 1s, In 3d, Ga 2p or Zn 2p shell and out of the cell, while the valence electrons relax, without spin, and the atoms and the other core electrons are held. That cost less the 1s level's depth is set against its mean over eight O, or two atoms of that metal, drawn at random from the perfect cell, and the difference is added to the initial-state shift. A defect's cell is aligned with the perfect one on the levels of the half of the atoms that lie furthest from the defect. The atoms described are any hydroxyl's O, the nearest metal to any H on metal and, where electrons are trapped, the nearby metal or pair of metals whose spheres gain most s electrons in r²SCAN. Beside an H, those must also match the metals that hold the electrons in our DFT code. If that leaves no O or no metal, the most changed one is added, which is that within 4 Å whose 1s level the defect moves most, up or down. In, Ga and Zn count as bonded to O within 2.65, 2.35 and 2.5 Å, and to H within 2.45, 2.2 and 2.25, and H to O within 1.3.", "film's_making": "The film is modelled by 8 cubic, periodic and stoichiometric cells of 168 atoms, with no surface and no hydrogen of their own. A learned potential cooled each from a melt, at 270 K/ps from 1,900 to 700 K, at no pressure. r²SCAN relaxed the cells to zero pressure, though a cube keeps a shear stress of about 1 GPa, and aged them: it put a vacancy (neutral, and +2) or a proton at each O, or a hydride beside each metal atom, relaxed, undid that and relaxed again, and kept any form that was over 0.04 eV lower with no O–O or metal–metal bond. A wider search can still find lower ones. A sputtered or ALD film isn't made so, and its structure may differ.", "known_errors": "An initial-state shift can have the wrong sign beside a defect: in our first 450 or so defects, r²SCAN's hole added 0.4 to 1.0 eV at a hydroxyl, and took 0.3 to 1.0 eV from a metal with trapped electrons, 0.2 ± 0.1 from a hydride's metal and 0.1 ± 0.2 from an O beside a vacancy. Beside a charged defect that was alone, with no free carriers, the shifts would be roughly 0.2 eV higher for each positive charge and lower for each negative one, which can be 100% of them, and that isn't added. The few drawn atoms leave the zero of the shifts with a hole unsure by about 0.04 eV, or 8% of a shift of 0.5 eV. In five defects' cells, a cutoff of 600 eV or four k-points moved r²SCAN's shifts by at most 0.01 eV, or 2% of their mean size. Between gases, such shifts were within about 5% of those of PySCF with all electrons, though each metal had only two or three gases. No larger cell was tried, and no second code has repeated a film.", "lab_check": "Against hydroxyls' measured O 1s shifts in eight crystalline hydroxides and oxyhydroxides, r²SCAN's were 14% (0.16 eV) off on average, mostly too small, which passes our bar of 25%. LAK's and HSE06's were 12% off. In amorphous InGaZnO₄, ZnGa₂O₄ and ZnAl₂O₄, seven separations of O 1s from a metal's line, less the same in that metal's own oxide, were 92% (0.23 eV) off in r²SCAN, which misses that bar, though the sources themselves scatter by 0.1 to 0.3 eV. The shifts of metal–metal bonds in GaSe and InSe had the right sign and were 33% too small, but are too few for a test. No shift at a vacancy or a hydride was checked.", "series": "XPS shifts: single H atoms in oxygen vacancies in amorphous InGaZnO₄ (cooled at 270 K/ps)", "cell": {"name": "cell 6, site 80", "atoms_with_no_defect": "In24 Ga24 Zn24 O96", "side_Å": 12.91, "film's_density_g/cm³": 5.75}, "charge": "+1", "hydrogen_is": "H on metal", "metals_about_the_vacant_site_in_the_perfect_film": "In2Zn", "atoms_within_4_Å_of_the_defect_or_described_below,_by_their_numbers_in_this_cell,_xyz_in_Å": "the vacant site: 0.31 -0.10 -0.29; H 167: 0.00 0.00 0.00; Zn 48: -0.91 -1.36 0.52; In 11: 0.08 1.95 -0.04; In 5: -0.52 -0.41 -2.46; O 119: -1.18 1.52 -1.77; O 156: 1.61 1.55 1.38; O 87: -2.09 -1.16 -1.19; O 77: 0.90 -1.26 2.46; Ga 42: 0.95 0.54 2.75; O 86: 1.18 0.69 -3.04; O 107: -0.29 -3.14 0.09; O 129: -2.26 -1.33 1.88; Ga 45: 2.36 1.72 -2.11; O 159: 3.45 0.85 -0.86; O 140: 0.29 -2.29 -2.85; O 132: -0.72 1.30 3.12; O 155: 1.55 3.01 -1.14; Zn 70: -3.09 0.49 -1.56; O 123: 2.96 -2.34 -1.15; O 164: -1.01 3.39 0.82; Ga 31: 3.39 1.62 0.89; Zn 52: 2.27 -2.04 -2.98; O 89: -3.66 1.29 0.08; In 18: 4.15 -1.13 0.00", "atoms": [{"line": "O 1s of atom 119", "is": "the most changed O within 4 Å", "neighbours_(and_how_many_O_each_metal_has)": "Ga at 1.86 Å (4 O), In at 2.16 Å (5 O), Zn at 2.18 Å (4 O), In at 2.18 Å (4 O)", "from_the_defect_Å": 2.62, "in_the_perfect_film": "Ga at 1.83 Å (4 O), Zn at 2.12 Å (4 O), In at 2.21 Å (6 O), In at 2.23 Å (5 O)", "moved_from_there_Å": 0.11, "initial-state_shift_in_r²SCAN_eV": 0.47, "of_which_the_change_from_the_perfect_film_eV": 0.55, "shift_with_the_hole_eV": {"r²SCAN": 0.36, "LAK": 0.35, "HSE06": 0.38}}, {"line": "Zn 2p of atom 48", "is": "the nearest metal to an H on metal", "neighbours": "O at 1.91, 1.93 and 2.09 Å; H at 1.72 Å; nearest metal In at 3.16 Å", "from_the_defect_Å": 1.72, "in_the_perfect_film": "O at 1.92, 1.93, 1.96 and 2.14 Å; nearest metal In at 3.00 Å", "moved_from_there_Å": 0.04, "initial-state_shift_in_r²SCAN_eV": 0.21, "of_which_the_change_from_the_perfect_film_eV": 0.95, "shift_with_the_hole_eV": {"r²SCAN": -0.11, "LAK": -0.11, "HSE06": -0.11}}], "other_atoms_within_4_Å": {"columns": "the atom (and its neighbours), its distance from the defect in Å, its initial-state shift in r²SCAN, and the change in that from the perfect film, in eV", "rows": ["In 11 (4 O and 1 H, was 5 O) 1.95 0.22 0.69", "In 5 (5 O, was 6 O) 2.35 0.04 0.71", "O 156 (InGa2) 2.63 0.25 0.28", "O 87 (In2Zn2) 2.67 -0.01 0.53", "O 77 (Ga2) 2.90 -0.18 0.10", "Ga 42 (4 O) 2.96 0.08 0.09", "O 86 (In2Ga) 2.99 0.09 0.27", "O 107 (In2Zn) 3.11 -0.32 0.18", "O 129 (InGaZn) 3.22 -0.29 0.08", "Ga 45 (4 O) 3.29 0.13 0.14", "O 159 (In2Ga2) 3.33 0.53 0.08", "O 140 (In2Zn2) 3.37 -0.11 0.14", "O 132 (Ga2Zn) 3.45 0.46 0.07", "O 155 (InGaZn) 3.46 0.26 0.23", "Zn 70 (4 O) 3.50 0.12 0.31", "O 123 (InGaZn) 3.57 -0.19 0.06", "O 164 (In2Zn) 3.63 -0.32 0.09", "Ga 31 (4 O) 3.71 -0.01 0.08", "Zn 52 (5 O) 3.85 -0.14 0.04", "O 89 (In2GaZn) 3.88 0.27 0.13", "In 18 (5 O) 3.98 -0.10 0.00"]}, "initial-state_shifts_in_r²SCAN_of_the_cell's_95_O": {"mean_change_from_the_perfect_film_of_the_14_within_4_Å_eV": 0.2, "greatest_eV": {"here": 0.87, "at_the_same_sites_in_the_perfect_film": 0.85}, "number_over_+0.8_eV": {"here": 1, "at_the_same_sites_in_the_perfect_film": 1}}, "rough_addition_to_the_shifts_beside_the_defect_if_it_were_alone,_with_no_background_or_free_carriers,_as_a_point_charge_in_the_film's_calculated_static_permittivity_eV": 0.21, "mean_seconds_for_one_hole_on_16_vCPUs,_with_the_last_two_starting_from_r²SCAN's_orbitals": {"the start in PBEsol": 198, "r²SCAN": 362, "LAK": 400, "HSE06": 2566}, "run_times": ["r²SCAN ground state, with core levels and field gradients, in VASP, 2 runs (168 atoms): 631 to 670 s each on 16 vCPUs (Intel Xeon).", "single points with a core hole in r²SCAN, then LAK, then HSE06, in VASP, 2 runs (168 atoms): 3,314 to 3,742 s each on 16 vCPUs (AMD EPYC, Intel Xeon).", "LAK ground state, with core levels and field gradients, in VASP (168 atoms): 769 s on 16 vCPUs (Intel Xeon).", "HSE06 ground state, with core levels and field gradients, in VASP (168 atoms): 3,044 s on 16 vCPUs (Intel Xeon)."]}